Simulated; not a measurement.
{"formula": "Ba12Pt5In", "space_group": "C2/m", "property": "Bader charges", "method": {"name": "r²SCAN+rVV10, with Bader's analysis of the density", "program": "our DFT code", "known_error": "In our tests on over 100 crystals, our DFT code's and VASP's mean charges of an element differed by 0.01 e in the median, and by about 0.3 e at most, in perchlorates, where our DFT code's match a calculation with all the electrons."}, "notes": ["Sites are numbered by element in the order of the structure's list, and are given only where an element's atoms differ by 0.05 e or more.", "A Bader charge is not an oxidation state: in a salt it's usually smaller, and in an alloy it also counts how the atoms share the space.", "Our own script averages the atoms' charges, and gives any maximum of the density on a bond between two like atoms of a non-metal or metalloid to those atoms.", "Electrons between the atoms, as in an electride, count as an atom's unless the density has a maximum there.", "The values leave out spin–orbit coupling."], "values": {"mean_charges_e": {"Ba": 0.87, "Pt": -1.75, "In": -1.72}, "charges_of_unlike_sites_e": {"Ba1": 0.86, "Ba2": 0.98, "Ba3": 0.83, "Ba4": 0.87, "Pt1": -1.77, "Pt2": -1.77, "Pt3": -1.71}, "mean_basin_volumes_Å3": {"Ba": 46.3, "Pt": 43.8, "In": 64.3}}, "structure": {"cell": {"a": 8.018, "b": 13.862, "c": 15.344, "beta": 100.25}, "sites": [["Ba", "4i", 0.1754, 0, 0.6169], ["Ba", "4i", 0.3725, 0, 0.1127], ["Ba", "8j", 0.1309, 0.1662, 0.8935], ["Ba", "8j", 0.2228, 0.3179, 0.6173], ["Pt", "2a", 0, 0, 0], ["Pt", "4g", 0, 0.3353, 0], ["Pt", "4h", 0, 0.167, 0.5], ["In", "2d", 0, 0.5, 0.5]], "relaxed_in": "r²SCAN+rVV10", "starting_structure": "a calculated one from the Alexandria database"}, "ground_state": {"method": "r²SCAN+rVV10", "program": "our DFT code", "energy_above_hull_meV_per_atom": 53, "magnetic_order": "none"}, "run_times": {"this_property": ["Our DFT code, r²SCAN+rVV10 single point with Bader charges (18 atoms, 135 k-points): 1.7 min on 16 vCPUs (Intel Xeon)."]}}